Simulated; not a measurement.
{"property": "core-level binding energies and their shifts (XPS)", "surface": "bare Cu(111)", "species": "What this step leaves on the surface.", "step": "Dissociative adsorption, on bare Cu(111): B₂H₆ dissociates at its B–H bond", "equation": "B₂H₆ → H* + B₂H₅*", "notation": "A star marks what is bound to the surface.", "molecules": ["B₂H₆, diborane"], "structure_from": "r²SCAN+rVV10 in our DFT code relaxed it, after a search with a learned potential. In that functional the step's energy is -0.64 eV, where a negative one is downhill. That doesn't show that the step occurs, and the product may have lower forms.", "series": ["Core levels after a step on several surfaces: B₂H₆ dissociates at its B–H bond, changing the surface"], "slab": "The slab was cut from the bulk crystal, with 4 atomic layers. The lowest 2 are held at the bulk's places. Here its cell has 64 Cu, 2 B and 6 H in all, on 0.88 nm², which makes 1.14 of the added species per nm².", "definition": "A binding energy is the energy that takes one electron out of that atom's core shell, with the other electrons relaxed and the nuclei held, as in the main line of an X-ray photoelectron spectrum (XPS). It counts from the Fermi level. For a shift from a gas, the clean face's work function is added. A shift is this line less the other, so that a positive one is a higher binding energy. Its initial-state part is the change in the depth of the shell's Kohn–Sham level without a hole, and its final-state part is the rest, which is negative where the hole is better screened. Satellites, multiplets and vibrations are left out.", "method": "Plane-wave PAW DFT in VASP 6.6.1, in r²SCAN, RPBE and PBEsol, all on that one structure, with a cutoff of 450 eV, real-space projectors, Gaussian smearing of 0.15 eV, a shifted 4×4 mesh, and the Coulomb kernel cut off across the vacuum. The PAW files are Cu, B and H. Each energy is the difference of two self-consistent total energies, with and without the hole (ΔSCF). The hole is spherical and has no spin, and the rest of the core is frozen. The runs have no spin. The electron goes to the Fermi level. Our own classical correction, for a charge and its mirror image with the calculated dipole, takes out the repulsion of the hole's periodic images. Charges are Bader's, from critic2, and count the hole's own. They're only a rough guide to a shift, since a hole makes its atom's basin swell, and the border between two atoms of one element moves easily. So a species' gain of Bader electrons overstates what the hole draws from the slab, most of all where its atom is bonded to the surface. A bond here is a distance within about 0.4 Å of the sum of two covalent radii.", "scale": "The calculation gives only differences, so each functional is made to match one measured line of each element, which no shift depends on: B 1s at 199.98 eV in BCl3 gas (as given by Beach, 1985); Cu 2p3/2 at 932.7 eV from the Fermi level in copper (as given by the X-Ray Data Booklet).", "known_errors": "Our lab check was on faces of metals, clean and with atoms or small molecules. r²SCAN missed 19 measured shifts of the substrate's own top atoms by 0.07 eV on average, or 20% of their mean size (RPBE by 0.06 eV and PBEsol by 0.06 eV), and by 0.1 at most, and had the right sign in 15 of the 15 of 0.2 eV or more. It missed 34 binding energies by 0.20 eV on average, or 0.05% (RPBE by 0.26 eV and PBEsol by 0.27 eV), and by 0.7 at most. In a change of those from one species or surface to another it missed by 0.29 eV, or 23% of the changes' mean size. That met our own marks. It had no case like this one, with such a species on this sort of substrate, so these values' errors may be larger. On the molecules by which we chose the PAW files, r²SCAN's shifts differed on average from those of all-electron PySCF, whose whole core relaxes, by 0.10 eV for B (3%; 5 molecules; 0.12 eV in the final-state part alone) and 0.09 eV for Cu (16%; 3 molecules; 0.10 eV in the final-state part alone). In tests on Al, Cu or Ru, a line moved by 0.02 eV on average and 0.07 at most with the holes twice as far apart, at the same coverage (6 holes, in PBEsol); by 0.01 eV on average and 0.02 at most with a finer k-mesh (6 holes, in PBEsol); by 0.04 eV on average and 0.14 at most with a cutoff of 600 eV and exact projectors (6 holes, in r²SCAN). At the top of a tall species the holes' distance moved one by 0.11 eV. No thicker slab of a metal was tested. No shift of a surface species from a free molecule was checked against measurements, and such a one also has the error of the face's vacuum level. The lines are for this coverage, and include the field of the species in the other cells. In three PBEsol tests outside metals, a quarter of the coverage moved a line by 0.14 to 0.37 eV, or 14 to 27% of the species' change to the vacuum level. A line also depends on its structure: bonds 0.02 Å shorter moved one molecule's Hf 4f by 0.22 eV.", "substrate": {"about": "Its own lines are of a hole in a supercell of 64 atoms of the bulk crystal, at the slab's calculated lattice. The scales' crystals have lattices of their own, so even a pure metal's line can differ a little from the one that sets its scale.", "binding_energy_eV": {"Cu 2p3/2": {"r²SCAN": 932.8, "RPBE": 932.81, "PBEsol": 932.81}}, "clean_face's_work_function_eV": {"r²SCAN": 4.85, "RPBE": 4.61, "PBEsol": 4.92}, "work_function_with_the_species_in_r²SCAN_eV": 4.74}, "lines": [{"line": "B 1s", "atom": "B1", "which_is": "B in B2H5, bonded to 3 H and B, and to 3 Cu of the surface", "atoms_like_it_with_itself": 1, "bond_lengths_ang": {"H": [1.24, 1.33, 1.33], "B": [1.77], "surface Cu": [2.12, 2.2, 2.21]}, "height_over_the_clean_face's_outermost_heavy_atom_ang": 1.7, "binding_energy_eV": {"r²SCAN": 189.56, "RPBE": 189.94, "PBEsol": 189.85}, "shifts": [{"from": "free B2H6's B bonded to 4 H and B", "eV": {"r²SCAN": -2.39, "RPBE": -2.55, "PBEsol": -2.24}, "initial-state_part_in_r²SCAN_eV": 1.46, "final-state_part_in_r²SCAN_eV": -3.85}], "in_r²SCAN": {"bader_charge_without_and_with_the_hole_e": [1.07, -0.45], "species'_gain_of_bader_electrons_with_the_hole": 1.03, "correction_for_the_hole's_images_already_included_eV": 0.0}}, {"line": "B 1s", "atom": "B2", "which_is": "B in B2H5, bonded to 4 H and B", "atoms_like_it_with_itself": 1, "bond_lengths_ang": {"H": [1.19, 1.19, 1.33, 1.33], "B": [1.77]}, "height_over_the_clean_face's_outermost_heavy_atom_ang": 3.2, "binding_energy_eV": {"r²SCAN": 188.83, "RPBE": 189.16, "PBEsol": 188.97}, "shifts": [{"from": "free B2H6's B bonded to 4 H and B", "eV": {"r²SCAN": -3.12, "RPBE": -3.34, "PBEsol": -3.12}, "initial-state_part_in_r²SCAN_eV": 0.3, "final-state_part_in_r²SCAN_eV": -3.42}], "in_r²SCAN": {"bader_charge_without_and_with_the_hole_e": [1.78, -0.27], "species'_gain_of_bader_electrons_with_the_hole": 0.82, "correction_for_the_hole's_images_already_included_eV": -0.04}}, {"line": "Cu 2p3/2", "atom": "Cu3", "which_is": "surface Cu bonded to H and 9 Cu, and to B of the species", "atoms_like_it_with_itself": 1, "bond_lengths_ang": {"H": [1.84], "Cu": "2.52 to 2.58", "species B": [2.12]}, "height_over_the_clean_face's_outermost_heavy_atom_ang": 0.1, "binding_energy_eV": {"r²SCAN": 932.86, "RPBE": 932.88, "PBEsol": 932.89}, "shifts": [{"from": "the substrate's own line", "eV": {"r²SCAN": 0.06, "RPBE": 0.07, "PBEsol": 0.08}, "initial-state_part_in_r²SCAN_eV": 0.15, "final-state_part_in_r²SCAN_eV": -0.09}], "in_r²SCAN": {"bader_charge_without_and_with_the_hole_e": [0.1, 0.61], "correction_for_the_hole's_images_already_included_eV": 0.0}}, {"line": "Cu 2p3/2", "atom": "Cu4", "which_is": "surface Cu bonded to H and 9 Cu", "atoms_like_it_with_itself": 3, "bond_lengths_ang": {"H": [1.73], "Cu": "2.50 to 2.55"}, "height_over_the_clean_face's_outermost_heavy_atom_ang": 0.1, "binding_energy_eV": {"r²SCAN": 932.68, "RPBE": 932.7, "PBEsol": 932.7}, "shifts": [{"from": "the substrate's own line", "eV": {"r²SCAN": -0.12, "RPBE": -0.11, "PBEsol": -0.11}, "initial-state_part_in_r²SCAN_eV": -0.16, "final-state_part_in_r²SCAN_eV": 0.04}], "in_r²SCAN": {"bader_charge_without_and_with_the_hole_e": [0.07, 0.56], "correction_for_the_hole's_images_already_included_eV": 0.0}}, {"line": "Cu 2p3/2", "atom": "Cu5", "which_is": "surface Cu bonded to 9 Cu, and to B of the species", "atoms_like_it_with_itself": 2, "bond_lengths_ang": {"Cu": "2.47 to 2.55", "species B": [2.21]}, "height_over_the_clean_face's_outermost_heavy_atom_ang": 0.0, "binding_energy_eV": {"r²SCAN": 932.81, "RPBE": 932.82, "PBEsol": 932.82}, "shifts": [{"from": "the substrate's own line", "eV": {"r²SCAN": 0.01, "RPBE": 0.01, "PBEsol": 0.01}, "initial-state_part_in_r²SCAN_eV": 0.04, "final-state_part_in_r²SCAN_eV": -0.03}], "in_r²SCAN": {"bader_charge_without_and_with_the_hole_e": [0.02, 0.52], "correction_for_the_hole's_images_already_included_eV": 0.0}}], "agreement_of_the_functionals": {"shifts_whose_sign_they_agree_on": 3, "shifts_whose_sign_they_disagree_on": 0, "other_shifts_within_0.1_eV_of_zero_in_one_or_more": 2, "their_mean_span": "0.11 eV, or 10% of the shifts' mean size"}, "clean_face's_top_atoms'_binding_energies_in_r²SCAN_eV": ["Cu bonded to 9 Cu, 0.0 Å deep: 932.48", "Cu bonded to 12 Cu, 2.0 Å deep: 932.77"], "structure": {"about": "In Å, with z along the outward normal. The atoms with lines are numbered, and the rest of the species and the slab's nearest atoms follow.", "cell_ang": [[10.07, 0.0, 0.0], [-5.035, 8.721, 0.0], [0.0, 0.0, 21.0]], "atoms": ["B1 0.00 0.00 0.00", "B2 -0.71 -0.41 1.57", "Cu3 1.22 0.69 -1.58", "Cu4 -3.83 -3.68 -1.62", "Cu5 -0.07 -1.48 -1.64", "H -0.95 0.58 0.71", "H 1.06 0.59 0.25", "H -0.09 -0.07 2.53", "H 0.01 -1.13 0.70", "H -1.74 -0.99 1.63", "H -5.10 -4.40 -0.68", "Cu -1.31 0.66 -1.63", "Cu -2.59 -1.51 -1.69", "Cu -5.10 -5.83 -1.65", "Cu -2.58 -2.96 -3.69", "Cu -0.05 -2.93 -3.70", "Cu -1.31 -3.68 -1.69", "Cu -6.35 -3.68 -1.62", "Cu 3.74 0.69 -1.69", "Cu 2.49 2.87 -1.70", "Cu -1.31 -0.78 -3.73", "Cu 1.20 -0.77 -3.71", "Cu 2.44 1.40 -3.68", "Cu 1.20 -3.67 -1.69", "Cu -5.09 -1.48 -1.68", "Cu 2.48 -1.51 -1.70", "Cu -5.09 -2.95 -3.72", "Cu -3.83 -5.13 -3.72", "Cu -0.05 1.42 -3.68", "Cu -3.83 -0.77 -3.71", "Cu 3.73 3.59 -3.72", "Cu -1.31 3.59 -3.72"]}, "run_times": ["the ground state of a slab in VASP, in PBEsol and then RPBE and then r²SCAN (72 atoms): 2,502 s on 16 vCPUs (AMD EPYC).", "a core hole of a slab in VASP, in PBEsol and then RPBE and then r²SCAN, 5 runs (72 atoms): 1,134 to 2,192 s each on 16 vCPUs (AMD EPYC, Intel Xeon)."]}